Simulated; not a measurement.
{"conductor": "PtAl2 (fluorite)", "fault": "Pt-rich antiphase boundary on (1 1 1), with the vector 1/2[1 0 0]", "series": ["Planar faults in PtAl2 (fluorite)", "The transition-metal-rich antiphase boundary on (1 1 1), with the vector 1/2[1 0 0], in fluorite conductors"], "method_of_the_energies": "Plane-wave PAW DFT in our DFT code, at 0 K, without vibrations or spin–orbit coupling. The periodic cell has 34 atoms, and two faults about 19 Å apart, which an inversion makes alike. r²SCAN relaxed its atoms (to 0.015 eV/Å, on a coarser mesh, and without the program's test for saddles) and its third vector. The energies are single points on a mesh of 780 k-points in the whole zone, in 2 layers along the normal, with a Gaussian smearing of 0.15 eV extrapolated to none, and with the search for lower electronic states on. Those in PBEsol and RPBE are on r²SCAN's structures, scaled evenly to each method's own bulk volume. The plane waves fade out smoothly around 570 eV in r²SCAN, 450 eV in PBEsol and 450 eV in RPBE. The fault's energy is the excess over the perfect crystal, on the same k-points in the plane, so that much of their error cancels. This fault is off the crystal's composition, so its energy depends on the chemical potential of Al. It's given at that of elemental Al, the highest possible, at which the compound needn't be stable. It falls by 1.06 J/m² for each eV by which that potential is lower.", "method_of_the_resistance": "Landauer transmission at zero bias between two semi-infinite perfect crystals, from plane-wave PAW DFT in our DFT code, in r²SCAN, PBEsol, LAK (the meta-GGA of Lebeda, Aschebrock and Kümmel) and PBEsol+SOC (with spin–orbit coupling), all on one structure. The junction's potential comes from a slab of 43 atoms, with about 15 Å or more of each crystal, k-points that span 38 Å or more, a Gaussian smearing of 0.1 eV and no search for lower electronic states. The program then solved that slab again with Fermi–Dirac occupations at 300 K, on k-points that it chose for an error of 2% in the resistance (400 inequivalent ones in r²SCAN, where the table of runs counts the first run's). Each crystal's potential comes from a bulk run of its own. The plane waves fade out smoothly around 570 eV in r²SCAN, 330 eV in PBEsol, 570 eV in LAK and 330 eV in PBEsol+SOC. The conductance per area, G, is averaged over the electrons' energies at 300 K, with the atoms at rest, and is summed over 1,239 inequivalent k-points in r²SCAN, which the program refined. With G₁ and G₂ the perfect crystals' ballistic conductances, the specific resistance is 1/G − (1/G₁ + 1/G₂)/2, a formula that takes the arriving electrons' directions to be randomised. 1 fΩ m² is 10⁻¹⁵ Ω m². The junction is one fault of the periodic cell, cut midway to the next on each side, and not relaxed again.", "structure_found_by": "The crystal above a plane was moved by the vector, which has a part along the normal, so that atomic layers are missing or doubled there. The plane's place was chosen to leave it Pt-rich. r²SCAN relaxed that from a shaken start, in its smallest repeat. So it's the sharp fault, with no search for a wider or rebuilt one.", "tests": "For four faults in Cu, Ru and NiAl, a cell about 1.5 times as long, on finer meshes, changed the energy by under 1% and the resistance by under 3%. On 15 ordered grain boundaries in 11 conductors, 25 Å of each crystal in the slab changed the resistance by at most 0.5%. As a second code, SIESTA with TBtrans repeated 21 of our smaller general boundaries and faults in PBEsol, on the same structures and by the same formula. Of those, 9 had guests, and all were drawn at random. Our DFT code's whole resistance differed from SIESTA's by a median 0.9%, and by at most 19%.", "lab_check": "We found no usable measurement of the resistance of a boundary or fault in such a compound. On elemental metals' clean boundaries this method missed its lab check, as in earlier studies, since real polycrystals resisted up to several times as much. These energies haven't been compared with measurements.", "geometry": {"r²SCAN_lattice_constants_A": [5.906, 5.906, 5.906], "further_slide_as_it_relaxed_A": 0.0, "Al_atoms_beyond_the_formula's_per_nm2": -6.6}, "energy_at_the_chemical_potential_of_elemental_Al_J_m2": {"r²SCAN": 0.585, "PBEsol": 0.437, "RPBE": 0.541}, "resistance": {"r²SCAN": {"specific_resistance_fOhm_m2": 0.817, "conductance_per_fOhm_m2": 0.5274, "perfect_crystal's_ballistic_conductance_per_fOhm_m2": 0.927, "percent_of_channels_reflected": 43.1, "program's_estimate_of_the_k_sum's_error_in_the_conductance_percent": 0.7}, "PBEsol": {"specific_resistance_fOhm_m2": 0.742, "conductance_per_fOhm_m2": 0.5499, "perfect_crystal's_ballistic_conductance_per_fOhm_m2": 0.929, "percent_of_channels_reflected": 40.8, "program's_estimate_of_the_k_sum's_error_in_the_conductance_percent": 0.8}, "LAK": {"specific_resistance_fOhm_m2": 0.862, "conductance_per_fOhm_m2": 0.5149, "perfect_crystal's_ballistic_conductance_per_fOhm_m2": 0.926, "percent_of_channels_reflected": 44.4, "program's_estimate_of_the_k_sum's_error_in_the_conductance_percent": 0.7}, "PBEsol+SOC": {"specific_resistance_fOhm_m2": 0.905, "conductance_per_fOhm_m2": 0.4937, "perfect_crystal's_ballistic_conductance_per_fOhm_m2": 0.893, "percent_of_channels_reflected": 44.7, "program's_estimate_of_the_k_sum's_error_in_the_conductance_percent": 1.0}}, "its_range_across_methods_as_percent_of_their_mean": 19.6, "resistivity_that_one_such_fault_across_a_line_every_10_nm_would_add_uOhm_cm": {"r²SCAN": 8.17, "PBEsol": 7.42, "LAK": 8.62, "PBEsol+SOC": 9.05}, "copper_by_the_same_methods": {"of": "the mean of six asymmetric high-angle grain boundaries", "specific_resistance_fOhm_m2": {"r²SCAN": 0.185, "PBEsol": 0.184, "LAK": 0.19}, "this_one's_over_that": {"r²SCAN": 4.4, "PBEsol": 4.0, "LAK": 4.5}}, "the_fault": {"about": "In r²SCAN, against the perfect crystal with as many atoms, so that the excess volume and the changes in pairs include the change of composition. An atom is disturbed if its dozen or so nearest neighbours lie, as a root mean square, over 0.26 Å from their places on either side, where one of the wrong element counts as missing.", "repeat's_area_A2": 15.1, "excess_volume_A3_per_A2": -0.4, "disturbed_atoms_per_nm2": 19.9, "thickness_of_their_layer_A": 1.8, "change_in_pairs_within_2.76_A_per_nm2": {"Al–Al": 0.0, "Al–Pt": 17.7, "Pt–Pt": 0.0}, "shortest_distances_A": {"Al–Al": {"here": 2.89, "in_the_bulk": 2.95}, "Al–Pt": {"here": 2.51, "in_the_bulk": 2.56}, "Pt–Pt": {"here": 2.99, "in_the_bulk": 4.18}}, "roomiest_hole's_distance_to_its_atoms_A": {"here": 2.56, "in_the_bulk": 2.56}}, "structure": {"repeat_in_the_plane_A": [[4.1758, 0.0, 0.0], [2.0879, 3.6164, 0.0]], "lower_crystal": {"fills_the_heights_below_A": 0.0, "vectors_A": [[-2.0879, -3.6164, 0.0], [2.0879, -3.6164, 0.0], [0.0, -2.4109, 3.4096]], "atoms_A": [["Al", 4.176, 2.411, -5.967], ["Al", 4.176, 2.411, -0.852], ["Pt", 4.176, 2.411, -8.524]]}, "atoms_between_A": [["Al", 2.088, 1.21, 0.857], ["Pt", 4.176, 2.416, 1.697], ["Al", 0.001, 0.004, 2.56], ["Al", 4.182, 2.421, 4.27], ["Pt", 0.007, 0.01, 5.108], ["Al", 2.096, 1.215, 6.017], ["Al", 0.012, 0.01, 7.622], ["Pt", 2.101, 1.215, 8.572], ["Al", 4.189, 2.42, 9.459], ["Pt", 0.013, 0.009, 10.346], ["Al", 2.101, 1.214, 11.296], ["Al", 0.017, 0.007, 12.901], ["Pt", 2.106, 1.213, 13.809], ["Al", 4.194, 2.418, 14.648], ["Al", 2.11, 1.215, 16.358], ["Pt", 4.199, 2.42, 17.221], ["Al", 0.022, 0.01, 18.06]], "upper_crystal": {"fills_the_heights_above_A": 18.918, "vectors_A": [[-2.0879, -3.6164, 0.0], [2.0879, -3.6164, 0.0], [0.0, -2.4109, 3.4096]], "atoms_A": [["Al", 0.022, 0.013, 12.951], ["Al", 0.022, 0.013, 18.065], ["Pt", 0.022, 0.013, 10.394]]}}, "run_times": ["r²SCAN relaxation of the bulk, in our DFT code, 2 runs (1 to 3 atoms): 7 to 8 s each on one H100.", "r²SCAN relaxation of the faulted cell, in our DFT code (34 atoms): 88 s on 16 vCPUs (Intel Xeon).", "r²SCAN single points of the grains' perfect crystals, in our DFT code, 2 runs (3 atoms): 78 to 196 s each on 16 vCPUs (Intel Xeon, Intel Xeon 6975P-C).", "r²SCAN single point of the bicrystal, in our DFT code (34 atoms): 332 s on 32 vCPUs (AMD EPYC).", "PBEsol relaxation of the bulk, in our DFT code, 2 runs (1 to 3 atoms): 5 to 13 s each on 16 vCPUs (AMD EPYC, Intel Xeon).", "PBEsol single point of the bicrystal, in our DFT code, in which at least one calculation stopped for want of memory: 238 s on 16 vCPUs (AMD EPYC).", "PBEsol single point of the bicrystal, in our DFT code (34 atoms): 274 s on 32 vCPUs (Intel Xeon).", "PBEsol single points of the grains' perfect crystals, in our DFT code (3 atoms): 87 s on 16 vCPUs (Intel Xeon 6975P-C).", "RPBE relaxation of the bulk, in our DFT code, 2 runs (1 to 3 atoms): 6 to 11 s each on 16 vCPUs (AMD EPYC).", "RPBE single point of the bicrystal, in our DFT code (34 atoms): 175 s on 16 vCPUs (AMD EPYC 9R45).", "RPBE single points of the grains' perfect crystals, in our DFT code (3 atoms): 103 s on 16 vCPUs (Intel Xeon).", "r²SCAN single point of elemental Al, in our DFT code (1 atoms): 7 s on one H200.", "PBEsol single point of elemental Al, in our DFT code (1 atoms): 6 s on 16 vCPUs (AMD EPYC).", "RPBE single point of elemental Al, in our DFT code (1 atoms): 6 s on 16 vCPUs (AMD EPYC).", "r²SCAN transmission in our DFT code (43 atoms): 787 s on 32 vCPUs (Intel Xeon).", "PBEsol transmission in our DFT code (43 atoms): 590 s on 32 vCPUs (AMD EPYC 9755).", "LAK transmission in our DFT code (43 atoms): 503 s on 32 vCPUs (AMD EPYC).", "PBEsol+SOC transmission in our DFT code (43 atoms): 118 s on one H100."]}